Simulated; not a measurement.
{"series": "The ions of MoCp₂₋ₙBrₙ, in the gas", "what_changes": "the number of Cp ligands that Br replaces, n", "about": "These values are gathered from the members' own records, and the series may have further members that aren't given here. A pair of members is compared in the methods that have both. The methods disagree on it if two put it in opposite orders, each by more than any stated margin, and it's otherwise too close to tell if one is within that margin. Signs are counted likewise. A percentage is null where the mean size is within the margin. Agreement between methods doesn't show that they're right.", "quantities": [{"quantity": "the vertical ionisation energy, in eV", "methods_and_checks": ["Single points in PySCF, in a triple-zeta basis with diffuse functions (quadruple zeta for CCSD(T)), on ωB97X-D3(BJ) structures, with a shared spin–orbit shift and, unless the value is vertical, zero-point energy. A member may never have been made. The check that follows covers only the members that are marked as within it. On 24 measured vertical ionisation energies of transition metals' compounds (d⁰ and d¹⁰ halides and oxides, metallocenes and two carbonyls), ωB97M-V is off by a mean of 0.22 eV (2.3%), which passes the limit of 5% that was set beforehand, as do its trends."], "members": [{"member": "MoCp2", "note": "It's within the check.", "ωB97M-V": 5.93, "PBE0-D3(BJ)": 5.87, "r²SCAN-D4": 5.92, "B2GP-PLYP-D3(BJ)": 5.98}, {"member": "MoCpBr", "ωB97M-V": 6.78, "PBE0-D3(BJ)": 6.63, "r²SCAN-D4": 6.61, "B2GP-PLYP-D3(BJ)": 6.74, "CCSD(T)": 6.77}, {"member": "MoBr2", "ωB97M-V": 8.71, "PBE0-D3(BJ)": 8.57, "r²SCAN-D4": 8.4, "B2GP-PLYP-D3(BJ)": 8.45, "CCSD(T)": 8.53}], "agreement": {"margin": 0.05, "all methods": {"on_each_member's_sign": {"agree": 3, "disagree": 0}, "on_each_pair's_order": {"agree": 3, "disagree": 0}}, "PBE0-D3(BJ) against ωB97M-V": {"on_each_member's_sign": {"agree": 3, "disagree": 0}, "on_each_pair's_order": {"agree": 3, "disagree": 0}, "mean_difference": -0.117, "mean_absolute_difference_as_percent_of_the_mean_size": 1.6, "mean_absolute_difference_in_changes_between_members_as_percent_of_their_mean_size": 3.2}, "r²SCAN-D4 against ωB97M-V": {"on_each_member's_sign": {"agree": 3, "disagree": 0}, "on_each_pair's_order": {"agree": 3, "disagree": 0}, "mean_difference": -0.163, "mean_absolute_difference_as_percent_of_the_mean_size": 2.3, "mean_absolute_difference_in_changes_between_members_as_percent_of_their_mean_size": 10.8}, "B2GP-PLYP-D3(BJ) against ωB97M-V": {"on_each_member's_sign": {"agree": 3, "disagree": 0}, "on_each_pair's_order": {"agree": 3, "disagree": 0}, "mean_difference": -0.0833, "mean_absolute_difference_as_percent_of_the_mean_size": 1.6, "mean_absolute_difference_in_changes_between_members_as_percent_of_their_mean_size": 11.2}, "CCSD(T) against ωB97M-V": {"on_each_member's_sign": {"agree": 2, "disagree": 0}, "on_each_pair's_order": {"agree": 1, "disagree": 0}, "mean_difference": -0.095, "mean_absolute_difference_as_percent_of_the_mean_size": 1.2, "mean_absolute_difference_in_changes_between_members_as_percent_of_their_mean_size": 8.8}}}, {"quantity": "the adiabatic ionisation energy, in eV", "methods_and_checks": ["Single points in PySCF, in a triple-zeta basis with diffuse functions (quadruple zeta for CCSD(T)), on ωB97X-D3(BJ) structures, with a shared spin–orbit shift and, unless the value is vertical, zero-point energy. A member may never have been made. Each ion has the lowest form that any start reached. Other isomers weren't searched for, and may lie lower. The check that follows covers only the members that are marked as within it. On 23 measured adiabatic ionisation energies of transition metals' compounds (small oxides, carbonyls, Cp compounds and three monofluorides), ωB97M-V is off by a mean of 0.22 eV (2.9%), which passes the limit of 5% that was set beforehand, as do its trends."], "members": [{"member": "MoCp2", "note": "It's within the check.", "ωB97M-V": 5.86, "PBE0-D3(BJ)": 5.81, "r²SCAN-D4": 5.84, "B2GP-PLYP-D3(BJ)": 5.9}, {"member": "MoCpBr", "ωB97M-V": 6.6, "PBE0-D3(BJ)": 6.46, "r²SCAN-D4": 6.42, "B2GP-PLYP-D3(BJ)": 6.54, "CCSD(T)": 6.58}, {"member": "MoBr2", "ωB97M-V": 8.54, "PBE0-D3(BJ)": 8.42, "r²SCAN-D4": 8.3, "B2GP-PLYP-D3(BJ)": 8.31, "CCSD(T)": 8.42}], "agreement": {"margin": 0.05, "all methods": {"on_each_member's_sign": {"agree": 3, "disagree": 0}, "on_each_pair's_order": {"agree": 3, "disagree": 0}}, "PBE0-D3(BJ) against ωB97M-V": {"on_each_member's_sign": {"agree": 3, "disagree": 0}, "on_each_pair's_order": {"agree": 3, "disagree": 0}, "mean_difference": -0.103, "mean_absolute_difference_as_percent_of_the_mean_size": 1.5, "mean_absolute_difference_in_changes_between_members_as_percent_of_their_mean_size": 3.4}, "r²SCAN-D4 against ωB97M-V": {"on_each_member's_sign": {"agree": 3, "disagree": 0}, "on_each_pair's_order": {"agree": 3, "disagree": 0}, "mean_difference": -0.147, "mean_absolute_difference_as_percent_of_the_mean_size": 2.1, "mean_absolute_difference_in_changes_between_members_as_percent_of_their_mean_size": 8.2}, "B2GP-PLYP-D3(BJ) against ωB97M-V": {"on_each_member's_sign": {"agree": 3, "disagree": 0}, "on_each_pair's_order": {"agree": 3, "disagree": 0}, "mean_difference": -0.0833, "mean_absolute_difference_as_percent_of_the_mean_size": 1.6, "mean_absolute_difference_in_changes_between_members_as_percent_of_their_mean_size": 10.1}, "CCSD(T) against ωB97M-V": {"on_each_member's_sign": {"agree": 2, "disagree": 0}, "on_each_pair's_order": {"agree": 1, "disagree": 0}, "mean_difference": -0.07, "mean_absolute_difference_as_percent_of_the_mean_size": 0.9, "mean_absolute_difference_in_changes_between_members_as_percent_of_their_mean_size": 5.2}}}, {"quantity": "the adiabatic electron affinity, in eV", "methods_and_checks": ["Single points in PySCF, in a triple-zeta basis with diffuse functions (quadruple zeta for CCSD(T)), on ωB97X-D3(BJ) structures, with a shared spin–orbit shift and, unless the value is vertical, zero-point energy. A member may never have been made. Each ion has the lowest form that any start reached. Other isomers weren't searched for, and may lie lower. The check that follows covers only the members that are marked as within it. On 36 measured adiabatic electron affinities of transition metals' compounds (mostly oxides and carbonyls, with only two halides), ωB97M-V is off by a mean of 0.20 eV (9.8%), which passes the limit of 12% that was set beforehand, as do its trends."], "members": [{"member": "MoCp2", "note": "It's within the check.", "ωB97M-V": 0.45, "PBE0-D3(BJ)": 0.49, "r²SCAN-D4": 0.5, "B2GP-PLYP-D3(BJ)": 0.76}, {"member": "MoCpBr", "ωB97M-V": 1.0, "PBE0-D3(BJ)": 0.81, "r²SCAN-D4": 0.81, "B2GP-PLYP-D3(BJ)": 1.06, "CCSD(T)": 1.09}, {"member": "MoBr2", "ωB97M-V": 2.59, "PBE0-D3(BJ)": 2.59, "r²SCAN-D4": 2.54, "B2GP-PLYP-D3(BJ)": 2.56, "CCSD(T)": 2.68}], "agreement": {"margin": 0.05, "all methods": {"on_each_member's_sign": {"agree": 3, "disagree": 0}, "on_each_pair's_order": {"agree": 3, "disagree": 0}}, "PBE0-D3(BJ) against ωB97M-V": {"on_each_member's_sign": {"agree": 3, "disagree": 0}, "on_each_pair's_order": {"agree": 3, "disagree": 0}, "mean_difference": -0.05, "mean_absolute_difference_as_percent_of_the_mean_size": 5.7, "mean_absolute_difference_in_changes_between_members_as_percent_of_their_mean_size": 10.7}, "r²SCAN-D4 against ωB97M-V": {"on_each_member's_sign": {"agree": 3, "disagree": 0}, "on_each_pair's_order": {"agree": 3, "disagree": 0}, "mean_difference": -0.0633, "mean_absolute_difference_as_percent_of_the_mean_size": 7.2, "mean_absolute_difference_in_changes_between_members_as_percent_of_their_mean_size": 11.2}, "B2GP-PLYP-D3(BJ) against ωB97M-V": {"on_each_member's_sign": {"agree": 3, "disagree": 0}, "on_each_pair's_order": {"agree": 3, "disagree": 0}, "mean_difference": 0.113, "mean_absolute_difference_as_percent_of_the_mean_size": 9.9, "mean_absolute_difference_in_changes_between_members_as_percent_of_their_mean_size": 15.9}, "CCSD(T) against ωB97M-V": {"on_each_member's_sign": {"agree": 2, "disagree": 0}, "on_each_pair's_order": {"agree": 1, "disagree": 0}, "mean_difference": 0.09, "mean_absolute_difference_as_percent_of_the_mean_size": 5.0, "mean_absolute_difference_in_changes_between_members_as_percent_of_their_mean_size": 0.0}}}, {"quantity": "the peak of the total cross section for ionisation by electrons, in Å²", "methods_and_checks": ["The binary-encounter-Bethe (BEB) model, on PySCF's Hartree–Fock orbitals with its threshold moved to DFT's ionisation energy, or on G₀W₀'s levels from ωB97X-D3(BJ). Both have core potentials beyond Ne. On 1 measured peak cross section of a transition metal's compound, BEB on Hartree–Fock's levels is off by 0.30 Å² (2.0%), but that is too few to judge."], "members": [{"member": "MoCp2", "BEB on Hartree–Fock's levels": 27.6, "BEB on G₀W₀'s levels": 32.4}, {"member": "MoCpBr", "BEB on Hartree–Fock's levels": 19.7, "BEB on G₀W₀'s levels": 22.9}, {"member": "MoBr2", "BEB on Hartree–Fock's levels": 12.8, "BEB on G₀W₀'s levels": 14.6}], "agreement": {"BEB on G₀W₀'s levels against BEB on Hartree–Fock's levels": {"on_each_member's_sign": {"agree": 3, "disagree": 0}, "on_each_pair's_order": {"agree": 3, "disagree": 0}, "mean_difference": 3.27, "mean_absolute_difference_as_percent_of_the_mean_size": 16.3, "mean_absolute_difference_in_changes_between_members_as_percent_of_their_mean_size": 20.3}}}, {"quantity": "the mean static electronic polarisability, in Å³", "methods_and_checks": ["ωB97M-V without its VV10 term, in PySCF, with all electrons in x2c-TZVPPall and diffuse functions. The polarisability is the electronic part alone, from the dipole in small static fields. The check that follows covers only the members that are marked as within it. On 16 measured polarisabilities (of hydrides, halides, three metallocenes and OsO4), ωB97M-V is off by a mean of 0.31 Å³ (3.6%), which passes the limit of 6% that was set beforehand, as do its trends."], "members": [{"member": "MoCp2", "ωB97M-V": 20.5}, {"member": "MoCpBr", "ωB97M-V": 16.5}, {"member": "MoBr2", "ωB97M-V": 13.2}]}]}